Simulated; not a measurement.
{"formula": "CaCuIrO5", "space_group": "P-1", "property": "orbital make-up of the electronic states", "method": {"name": "r²SCAN+U (U = 3 eV on Cu), with Löwdin's projections of the states", "program": "our DFT code", "known_error": "In our tests on eleven compounds of Cr to Ni, VASP's U, which acts on other orbitals than our DFT code's, gave the d states 1 to 9 points more of the valence edge, in one made the lowest empty state another band's, and moved the d states' centre up by up to 0.4 eV and the anion's p down by up to 0.6 in the five where those were compared, while another choice of orbitals often changes a share by 10 to 60% of itself."}, "notes": ["Our DFT code projects the states on free atoms' orbitals, made orthogonal by Löwdin's method, and our own script averages over energy, so counts and shares are approximate.", "A shell's centre is the mean energy of the middle 80% of its filled states, over all its element's atoms, and its marks are the means around their 10% and 90% points. Its count includes its share of the bonds, so a formally empty shell has one too.", "What a shell has below the lowest energy that is counted, as in the 2s bands of N, O and F, is left out, so its count can be short.", "Energies are from the valence-band top, and states are counted down to −12 eV. A shell may have gaps between its marks, so its centre is a mean and needn't be a level. Weight in a distant band can pull a mark far out, and the centre too.", "The U lowers the filled states of the shell that it acts on and raises the empty ones, so these figures depend on its size.", "The shares of the highest filled and the lowest empty state are means over any states that are degenerate with them. Those within 0.3 eV can differ, since a flatter band nearby can outweigh that state.", "The rest of the states lies in shells that aren't named, such as most elements' outer s, or in no orbital, as between the atoms. Most metals' empty p shells aren't projected on, so their neighbours' counts and shares take in part of that weight.", "The empty d shell of Ca is projected on for the shares, and not for the counts.", "The d shell of Ca is wide enough to take in part of the neighbours' states, so its weight in the filled states can be too high.", "These states are calculated without spin–orbit coupling, which would split Ir 5d, and could mix or swap the make-up of the band edges.", "The remaining notes are on the crystal's structure and ground state.", "The ground state's band edges weren't searched for again with spin–orbit coupling, so its gap with that may be too wide. The ground state's two gaps alone don't show whether spin–orbit coupling has inverted the bands.", "The magnetic orders were compared without spin–orbit coupling, which is strong on Ir, and can change which is lowest.", "r²SCAN+U can choose the wrong magnetic order, or give one to a crystal that really has none.", "Where Cu is beyond divalent, the gap and the moments can be false: r²SCAN with a U gave both to LaCuO₃, whose films are paramagnetic metals (Wang et al., arXiv:2504.07369, 2025).", "With a U, an order of the d orbitals can distort a crystal far more than it really does."], "caution": "The crystal's structure or ground state is in some doubt; see the notes after the results.", "structure": {"cell": {"a": 5.272, "b": 5.802, "c": 7.149, "alpha": 106.86, "beta": 94.99, "gamma": 111.86}, "sites": [["Ca", "2i", 0.3385, 0.6712, 0.2127], ["Cu", "2i", 0.3849, 0.7458, 0.7504], ["Ir", "1a", 0, 0, 0], ["Ir", "1b", 0, 0, 0.5], ["O", "2i", 0.0792, 0.7012, 0.8844], ["O", "2i", 0.1609, 0.9998, 0.2566], ["O", "2i", 0.2646, 0.8565, 0.5531], ["O", "2i", 0.2771, 0.3391, 0.6216], ["O", "2i", 0.3762, 0.2401, 0.0178]], "relaxed_in": "r²SCAN+U (U = 3 eV on Cu)", "starting_structure": "a calculated one from the Alexandria database"}, "values": {"filled_shells": {"Cu 3d": {"electrons_per_atom": 9.2, "centre_eV": -3.66, "lower_mark_eV": -5.7, "upper_mark_eV": -1.5}, "Ir 5d": {"electrons_per_atom": 6.1, "centre_eV": -4.94, "lower_mark_eV": -7.3, "upper_mark_eV": -0.5}, "O 2p": {"electrons_per_atom": 5.0, "centre_eV": -3.41, "lower_mark_eV": -6.7, "upper_mark_eV": -1.0}}, "shares_within_0.3_eV_of_the_valence_band_top_percent": {"O 2p": 55, "Ir 5d": 35, "Cu 3d": 5, "Ca 3d": 1, "the rest": 3}, "shares_within_0.3_eV_of_the_conduction_band_bottom_percent": {"O 2p": 47, "Ir 5d": 44, "Cu 3d": 4, "Ca 3d": 1, "the rest": 4}, "shares_of_the_highest_filled_state_percent": {"O 2p": 60, "Ir 5d": 35, "Cu 3d": 2, "Ca 3d": 1, "the rest": 2}, "shares_of_the_lowest_empty_state_percent": {"O 2p": 45, "Ir 5d": 44, "Cu 3d": 4, "Ca 3d": 2, "the rest": 5}}, "ground_state": {"method": "r²SCAN+U", "program": "our DFT code", "energy_above_hull_meV_per_atom": 41, "magnetic_order": "antiferromagnetic"}, "notes_on_the_results": {"notes": ["The remaining notes are on the crystal's structure and ground state.", "The crystal's relaxation began in space group C2/c with 16 atoms in the primitive cell, and didn't keep that symmetry.", "The electrons with a U may settle in several states, and this is the lowest that a search found in this cell.", "The crystal has moments on Ir, which has no U, and in our tests on such compounds so narrow a gap in r²SCAN+U was typically a seventh of HSE06's."]}, "run_times": {"this_property": ["Our DFT code, r²SCAN+U single point with density of states, 2 runs (32 atoms, 90 k-points, 540-point k-mesh for the density of states, spin-polarised): 5.0 to 5.8 min each on 16 vCPUs (AMD EPYC).", "Of these, the runs added for the analysis of the shells (methods run: r²SCAN+U) used 93 vCPU-minutes.", "Of these, the runs added for the analysis of the band edges (methods run: r²SCAN+U) used 80 vCPU-minutes.", "A calculation may also rest on runs that weren't added for it."]}}